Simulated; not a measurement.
{"formula": "RbBi2Cl7", "space_group": "Cmmm", "property": "spin–orbit splittings at the band edges", "method": {"name": "r²SCAN with spin–orbit coupling", "program": "dft", "known_error": "In our tests on 11 semiconductors with no atom heavier than tellurium, r²SCAN's split-off energies were typically 5% under the measured ones (in Carrier and Wei, arXiv:cond-mat/0403409), while its gaps are usually too narrow, and its spin splittings have had only one test against measurement (Sakano et al., arXiv:1205.3005)."}, "notes": ["The bands, and so the gap, were made self-consistent with spin–orbit coupling, with no atom moved.", "The crystal has an inversion, which with time reversal keeps every level twofold, so no band's spins are split.", "Coordinates of k are in the reciprocal axes of the conventional cell.", "The remaining notes are on the crystal's structure and ground state.", "Without spin–orbit coupling, the gap in r²SCAN+rVV10 of a compound of Pb, Bi or Po can be far wider than the real one, as it is in PbTe and Bi₂Te₃.", "With spin–orbit coupling a gap in r²SCAN+rVV10 is usually too narrow, so it needn't be nearer the real one than the gap without."], "caution": "The crystal's structure or ground state is in some doubt; see the notes after the results.", "values": {"r²SCAN_gap_without_the_coupling_eV": 2.23, "r²SCAN_gap_with_the_coupling_eV": 1.65, "valence_top_at": "zone-boundary point k = (0.5, 0.5, 0.5)", "conduction_bottom_at": "zone-boundary point k = (0, 0, 0.5)", "valence_spin_splitting_meV": 0, "valence_spin_splitting_coefficient_α_eV_Å": 0, "conduction_spin_splitting_meV": 0, "conduction_spin_splitting_coefficient_α_eV_Å": 0}, "structure": {"cell": {"a": 8.647, "b": 13.656, "c": 5.359}, "sites": [["Rb", "2a", 0, 0, 0], ["Bi", "4j", 0, 0.298, 0.5], ["Cl", "2c", 0.5, 0, 0.5], ["Cl", "4i", 0, 0.2762, 0], ["Cl", "8q", 0.1875, 0.135, 0.5]], "relaxed_in": "r²SCAN+rVV10", "starting_structure": "a calculated one from the Alexandria database"}, "ground_state": {"method": "r²SCAN+rVV10", "program": "dft", "energy_above_hull_meV_per_atom": 57, "magnetic_order": "none"}, "notes_on_the_results": {"notes": ["Without the coupling, neither edge is a threefold level that lies clear of the other bands, so no split-off energy is given.", "The remaining notes are on the crystal's structure and ground state.", "The crystal lies 57 meV per atom above another structure of this formula, one built by analogy with a form of TlBi₂Cl₇, in space group P-1."]}, "run_times": {"this_property": ["r²SCAN single point, 2 runs (10 atoms): 9 s (32 k-points) and 21 s (120 k-points) on 4 vCPUs (Intel Xeon).", "r²SCAN single point with band energies, 2 runs (10 atoms, 32 k-points): 20 s (bands at 60 k-points) and 21 s (bands at 31 k-points) on 4 vCPUs (Intel Xeon).", "r²SCAN+SOC single point with band energies (10 atoms, 32 k-points, with a search for the band edges over many further k-points): 16 s on 16 vCPUs (Intel Xeon).", "Together these used 9.0 vCPU-minutes."]}}